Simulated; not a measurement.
{"formula": "Mg6SeS5", "space_group": "C2/m", "property": "point defect", "of": {"defect": "N on Se's site"}, "method": {"name": "r²SCAN supercell at one k-point, searched from several starting structures in PBEsol, corrected for its size, and set against HSE06's band edges", "program": "VASP 6.6.1, with our DFT code for the band edges and the permittivity, and pydefect 0.10.1 for the correction", "known_error": "Twenty-four acceptors' levels were 0.26 eV from measured ones on average, and mostly too deep, and localised holes were up to 0.8 eV too deep; formation energies were 0.5 eV off for Schottky and Frenkel pairs, nearly all in halides, and a like calculation of neutral oxygen vacancies was 0.8 eV off."}, "notes": ["Charges from +1 to −1 were calculated, in a supercell of 48 atoms whose images lie 9.8 Å apart. There, at one mean-value k-point, away from Γ, VASP relaxed seven defect structures with PBEsol, and then, with r²SCAN, the best at each charge that the defect held. A relaxation stops, often at its first step in the second functional, once it is predicted to gain under 4 meV more in the first or 8 meV in the second, and that gain is counted. One that runs out of steps may have up to 50 meV left. The size correction (after Kumagai and Oba) uses a static permittivity of 15.3.", "Aligned by the mean electrostatic potential, HSE06's valence-band top lies 0.41 eV below r²SCAN's, and its conduction-band bottom 0.07 eV below r²SCAN's, whose gap is 3.20 eV with the supercell's settings. Unless it is said below, a deep level stays put while those edges move, so its depth changes by that edge's shift.", "The remaining notes are on the crystal's structure and ground state.", "The gap in r²SCAN is typically 20 to 30% too narrow, by our tests."], "caution": "Some of these results are doubtful; see the notes after them.", "values": {"host_band_gap_eV": 3.54, "stable_charges": [0, -1], "further_charges_may_be_stable": true, "transition_levels": [{"charges": "0/-1", "above_valence_band_eV": 0.6, "below_conduction_band_eV": 2.94, "kind": "hole localised at the defect"}], "formation_energy_with_fermi_level_at_valence_band_top_eV": {"0": 2.27, "-1": 2.86}, "formation_energy_with_fermi_level_in_mid_gap_eV": 1.09, "growth_for_these_energies": {"favours_the_defect": "most", "chemical_potentials_from_elements_at_0_K_eV": {"N": -1.03, "Se": -2.1}, "in_equilibrium_with": ["the phases into which the crystal would decompose, in its place", "N₂ gas at 1000 K and 1 bar", "solid MgS from the Materials Project", "solid Mg₃N₂ from the Materials Project"]}, "unpaired_electrons": {"0": 1, "-1": 0}, "capture_of_a_carrier": {"charge_before": 0, "captures": "electron", "zero_phonon_line_eV": 2.94, "relaxation_energy_eV": 1.13, "mean_phonon_energy_meV": 33, "huang_rhys_factor": 34.2, "classical_barrier_to_nonradiative_capture_eV": 0.73, "emission_peak_if_radiative_eV": 1.81, "emission_width_at_300_K_eV": 0.61}}, "structure": {"cell": {"a": 6.43, "b": 11.138, "c": 6.428, "beta": 109.47}, "sites": [["Mg", "4i", 0.2568, 0, 0.7463], ["Mg", "8j", 0.245, 0.3293, 0.7475], ["Se", "2a", 0, 0, 0], ["S", "2d", 0, 0.5, 0.5], ["S", "4g", 0, 0.3336, 0], ["S", "4h", 0, 0.1667, 0.5]], "relaxed_in": "r²SCAN", "starting_structure": "a calculated one from the Alexandria database"}, "ground_state": {"method": "r²SCAN", "program": "our DFT code", "energy_above_hull_meV_per_atom": 9, "magnetic_order": "none"}, "notes_on_the_results": {"notes": ["At the level (0/−1) the hole is localised on a single N (one with 6 Mg neighbours). Its energy is taken from the orbital that it empties, in the distorted cell with that orbital filled, since r²SCAN would spread it out, and moves with the valence-band top from r²SCAN to HSE06. It isn't known whether the defect can turn positive, since no starting structure put a second hole into the first one's distortion.", "At a charge of −1, it has 6 Mg at 2.24 Å, where Se had 6 Mg at 2.68 Å. At a charge of 0 the defect has the localised hole. 70% of its orbital is on one N. The N's 6 bonds to Mg, of 2.24 Å, lengthen by between 0.01 and 0.48 Å.", "These energies put the crystal 9 meV per atom above its competing phases of other formulas, which is within the functional's error, so it is taken as level with them, which narrows the chemical potentials' range or fixes them.", "At a charge of 0 the defect can capture an electron from the conduction-band bottom, which frees 2.94 eV. The atoms then move, by 3.4 amu^½ Å in mass-weighted distance, and give 1.13 eV to phonons, so the emission peaks at 1.81 eV. Of that relaxation, 0.31 eV is the correction for the cell's size, mostly for the ions' polarisation beyond it. The motion and its forces are only those within the cell. By the forces that set off that motion, the phonons' mean energy is 33 meV, and so the Huang–Rhys factor is 34. That makes the band 0.45 eV wide at half its height in the cold, and 0.61 eV at 300 K. The two states' parabolas cross 0.73 eV up, which is the classical barrier to capture without light. Any error in HSE06's gap passes into these energies. Stiff modes rule the phonons' mean energy, so the Huang–Rhys factor is a lower bound. In our tests in GaN, this method's emission peaks were 0.15 to 0.9 eV too low.", "N₂ is taken as no richer than at 1000 K and 1 bar, and all else is at 0 K. With the Fermi level less than 0.67 eV below the conduction-band bottom its energy is below zero, so it would form until it had pushed the Fermi level back.", "Only the nearest neighbours are listed, so longer bonds may be left out. HSE06 often makes so wide a gap too narrow, by a few tenths of an eV or, in the widest, by over 2 eV, so levels may lie further from one edge or both than is given, and one just inside the true gap may be missed. The edges' error also passes into the formation energies of charged states, and of those with a shallow or localised carrier."]}, "run_times": {"this_property": ["Our DFT code, r²SCAN single point (12 atoms, 36 k-points): 8 s on 4 vCPUs (AMD EPYC).", "Our DFT code, HSE06 single point with band energies (12 atoms, 3×3×3 k-mesh, bands at 3 k-points): 40 s on 16 vCPUs (AMD EPYC).", "Our DFT code, r²SCAN single point with band energies (12 atoms, 100 k-points, bands at 4 k-points): 9 s on 4 vCPUs (AMD EPYC).", "Our DFT code, r²SCAN DFPT Γ-point phonons, permittivity and Born charges with their ground state (12 atoms, 36 k-points, further k-points of its own for the field's response): 37 s on 16 vCPUs (AMD EPYC).", "pydefect, finite-size charge corrections, 10 runs: 1 to 3 s each on 4 vCPUs (AMD EPYC), summing to 21 s.", "Its runs, timed or not, include those on the perfect crystal, and any on an element, but not those behind its hull of competing phases."]}}